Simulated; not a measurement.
{"formula": "C11H10N2O3", "space_group": "P2_1/m", "property": "relaxed structure and formation energy", "method": {"name": "r²SCAN+rVV10", "program": "dft", "known_error": "On molecular and organic crystals with hydrogen in our tests, none with a Hubbard U, it put 14 formation energies 0.1 eV per atom below their measured enthalpies, and made volumes 5% too small, on average. Its competing phases and elements may have used any of our builds. Put on one zero, their energies agreed within 0.13 meV per atom in nine of ten, but about one magnetic run in fifty ended in another state."}, "notes": ["The hull is built from a list of measured and predicted phases of these elements, in the same method. Most of those were relaxed by a learned potential and then loosely by DFT, which in a few left the potential's cell as it was.", "The formation energy leaves out zero-point energy, which matters with so much hydrogen.", "The cohesive energy is relative to free atoms, and not to free molecules.", "An organic compound can lie far above the hull and still keep, since its bonds change only over high barriers.", "The groups are judged by their atoms' distances, and leave out bonds to metals.", "A label such as C1 counts that element's sites, in the structure's order.", "The formation energy is relative to graphite, H₂ molecules, O₂ molecules and N₂ molecules.", "Our list of phases has no other structure of this formula, so none was compared."], "caution": "Some of these results are doubtful; see the notes after them.", "values": {"formation_energy_eV_per_atom": -0.177, "energy_above_hull_meV_per_atom": 284, "cohesive_energy_eV_per_atom": 5.03, "band_gap_eV": 1.75, "gap_is_direct": true, "least_direct_gap_eV": 1.75, "density_g_per_cm3": 1.5, "volume_Å3_per_atom": 9.29, "magnetic_order": "none", "covalent_groups_of_non_metals_per_formula_unit": {"C11H10N2O3": 1}, "dimensions_of_bonding": 0, "is_polar": false, "nearest_neighbours_Å": {"C–H": 1.08, "C–O": 1.21, "C–N": 1.34}, "neighbours": {"C1 and C2": "1 N at 1.34 to 1.38 Å and 2 C at 1.42 to 1.44 Å", "C3 and C5": "1 O at 1.21 to 1.23 Å and 2 C at 1.44 to 1.53 Å", "C4": "3 H at 1.09 Å and 1 N at 1.46 Å", "C6": "1 H at 1.08 Å, 1 C at 1.36 Å and 1 N at 1.37 Å (C–C–N 121°)", "C7": "1 H at 1.08 Å and 2 C at 1.36 and 1.42 Å (C–C–C 120°)", "H1, H2, H3, H4 and H5": "1 C at 1.08 to 1.09 Å", "O1 and O2": "1 C at 1.21 to 1.23 Å", "N1": "3 C (2 at 1.37 and 1 at 1.38 Å)", "N2": "3 C (1 at 1.34 and 2 at 1.46 Å)"}, "lowest_mixture_of_other_formulas": [{"formula": "C", "share_of_atoms": 0.404}, {"formula": "(NH4)2CO3·H2O", "space_group": "Pnma", "share_of_atoms": 0.327, "formation_energy_eV_per_atom": -0.855, "structure_is_from": "OQMD"}, {"formula": "NH3·H2O", "space_group": "Pbca", "share_of_atoms": 0.269, "formation_energy_eV_per_atom": -0.675}], "energy_above_that_mixture_meV_per_atom": 284}, "structure": {"cell": {"a": 3.943, "b": 12.031, "c": 10.197, "beta": 93}, "sites": [["C", "2e", 0.0471, 0.25, 0.3924], ["C", "2e", 0.6762, 0.25, 0.7345], ["C", "2e", 0.73, 0.25, 0.2252], ["C", "4f", 0.0355, 0.6453, 0.0893], ["C", "4f", 0.1008, 0.6615, 0.6862], ["C", "4f", 0.362, 0.1515, 0.5612], ["C", "4f", 0.4339, 0.6492, 0.3274], ["H", "4f", 0.077, 0.0884, 0.8418], ["H", "4f", 0.1471, 0.163, 0.9915], ["H", "4f", 0.2575, 0.6055, 0.0495], ["H", "4f", 0.2649, 0.0773, 0.5125], ["H", "4f", 0.3628, 0.5688, 0.2879], ["O", "2e", 0.5399, 0.25, 0.128], ["O", "4f", 0.0983, 0.5595, 0.6834], ["N", "2e", 0.2584, 0.25, 0.5047], ["N", "2e", 0.8694, 0.25, 0.8461]], "relaxed_in": "r²SCAN+rVV10", "before_relaxation": {"source": "a measured one from the Crystallography Open Database", "space_group": "P2_1/m", "cell": {"a": 4.103, "b": 12.116, "c": 10.455, "beta": 95.17}, "sites": [["C", "2e", 0.041, 0.25, 0.3927], ["C", "2e", 0.679, 0.25, 0.7301], ["C", "2e", 0.7281, 0.25, 0.2294], ["C", "4f", 0.0246, 0.6466, 0.0952], ["C", "4f", 0.1054, 0.6631, 0.6836], ["C", "4f", 0.3639, 0.153, 0.5607], ["C", "4f", 0.4321, 0.651, 0.3311], ["H", "4f", 0.0595, 0.0968, 0.8443], ["H", "4f", 0.1425, 0.1618, 0.9727], ["H", "4f", 0.2095, 0.6134, 0.0601], ["H", "4f", 0.2941, 0.0866, 0.5229], ["H", "4f", 0.363, 0.5835, 0.296], ["O", "2e", 0.5418, 0.25, 0.1332], ["O", "4f", 0.1016, 0.5615, 0.6809], ["N", "2e", 0.2559, 0.25, 0.5046], ["N", "2e", 0.8737, 0.25, 0.8395]]}}, "measured": ["Measured at 291 K: a = 4.103 Å, b = 12.116 Å, c = 10.455 Å and β = 95.17° (Kolev et al., Acta Crystallographica E, 2002; COD 2201527). The relaxed volume is 6.7% smaller. In the measured cell, the relaxed fractional coordinates put every atom but H within 0.09 Å of its measured place, and every H within 0.26 Å. A measured place of H is often rough, above all where it was found with X-rays, which hardly see H and put it too near the atom that it is bonded to."], "notes_on_the_results": {"notes": ["DFT reaches this structure both by itself and after a learned potential has taken the relaxation's first steps. No distortion of lower symmetry was looked for, except any that an order of spins or orbitals brings, so the crystal may be unstable against one.", "Its volume ends 7% smaller than in the measured structure from which it began. The calculation leaves out thermal and zero-point expansion.", "The strongest bonds, judged by their lengths, form separate C₁₁H₁₀O₃N₂ groups, and the shortest contact between those is H–O at 2.28 Å. Between atoms other than H it is C–O at 3.04 Å.", "No moments survive from a start with parallel spins.", "The band gap is direct, at Γ.", "In our tests on crystals of molecules, so narrow a gap in r²SCAN+rVV10 was typically 25 to 40% narrower than HSE06's, which may itself be too narrow."]}, "run_times": {"relaxation_and_ground_state": ["The learned potential PET-MAD, first guess at the structure, which DFT may not use (52 atoms): 23 s on 4 vCPUs (Intel Xeon).", "r²SCAN+rVV10 single point, 2 runs (52 atoms, 20 k-points, spin-polarised): 10 to 13 s each on 16 vCPUs (AMD EPYC).", "r²SCAN+rVV10 relaxation, 4 runs (52 atoms): from 14 s (80 k-points, 2 steps) to 43 s (20 k-points, 17 steps) on 16 vCPUs (AMD EPYC), summing to 94 s.", "r²SCAN+rVV10 single point with band energies, 2 runs (52 atoms, 20 k-points): 11 s (bands at 5 k-points) and 18 s (bands at 80 k-points) on 16 vCPUs (AMD EPYC).", "Together these used 40 vCPU-minutes."]}}